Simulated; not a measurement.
{"formula": "Ta4Cr2Al3C3", "space_group": "C2/c", "property": "Bader charges", "method": {"name": "r²SCAN, with Bader's analysis of the density", "program": "our DFT code", "known_error": "In our tests on over 100 crystals, our DFT code's and VASP's mean charges of an element differed by 0.01 e in the median, and by about 0.3 e at most, in perchlorates, where our DFT code's match a calculation with all the electrons."}, "notes": ["A Bader charge is not an oxidation state: in a salt it's usually smaller, and in an alloy it also counts how the atoms share the space.", "Our own script averages the atoms' charges, and gives any maximum of the density on a bond between two like atoms of a non-metal or metalloid to those atoms.", "Electrons between the atoms, as in an electride, count as an atom's unless the density has a maximum there.", "The values leave out spin–orbit coupling.", "The remaining notes are on the crystal's structure and ground state.", "r²SCAN puts the magnetic metals Cr, Fe and Co too low in energy beside many of their compounds, so one that has been made can seem unstable, most of all where that element is among its competing phases.", "r²SCAN can give a metal moments that are too large, or that the real one lacks, and can choose the wrong order."], "structure": {"cell": {"a": 9.114, "b": 5.254, "c": 13.876, "beta": 102.69}, "sites": [["Ta", "8f", 0.1132, 0.085, 0.0902], ["Ta", "8f", 0.2216, 0.0808, 0.4098], ["Cr", "8f", 0.0522, 0.4205, 0.9128], ["Al", "4e", 0, 0.8927, 0.25], ["Al", "8f", 0.155, 0.4264, 0.2501], ["C", "4c", 0.25, 0.25, 0], ["C", "8f", 0.0822, 0.254, 0.4997]], "relaxed_in": "r²SCAN", "starting_structure": "a calculated one from the Open Quantum Materials Database"}, "values": {"mean_charges_e": {"Ta": 1.12, "Cr": 0.67, "Al": -0.08, "C": -1.85}, "mean_basin_volumes_Å3": {"Ta": 14.7, "Cr": 11.4, "Al": 16.1, "C": 10.6}}, "ground_state": {"method": "r²SCAN", "program": "our DFT code", "energy_above_hull_meV_per_atom": 111, "magnetic_order": "antiferromagnetic"}, "run_times": {"this_property": ["Our DFT code, r²SCAN single point with Bader charges (48 atoms, 144 k-points, spin-polarised): 2.4 min on 16 vCPUs (AMD EPYC)."]}}